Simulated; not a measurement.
{"material": "amorphous Si₅₄La₂₈P₁₈ oxide", "family": "silicate glasses and oxynitrides", "design": {"base": "Si", "second": "La", "second_percent": 28, "third": "P", "third_percent": 18, "fourth": null, "fourth_percent": 0, "nitrogen": 0}, "nominal_atomic_percent": {"La": 9.49, "O": 66.1, "P": 6.1, "Si": 18.31}, "method": "One cell of this glass, which learned potentials quenched from the melt and DFT then relaxed. One cell's values scatter about the glass's. Springs kept the hot anions from pairing. So fast a quench leaves more disorder than a real glass has, and the composition may really crystallise or unmix. VASP then calculated the cells in r²SCAN+rVV10 at one k-point, without spin. A cell counts as relaxed if no force is over 0.15 eV/Å. A learned potential proposes how the ions follow a strain or a field, and directions in which it slides are pinned. That can leave one cell's modulus a fifth too high. The moduli are Voigt's averages, an upper bound. Neighbours are counted within 1.32 times the cation's usual distance to its three nearest anions, and their means are over the cations. The mean bond length averages each kind of bond's median. The formation energy is from the elements' crystals and molecules, whose runs had their own cutoff and k-meshes, with no correction. The electrons' responses are plain r²SCAN's. The spectrum is of independent electrons on a finer mesh, with the empty bands raised by HSE06's shift. Tauc's line is fitted where α is 30,000 to 200,000 per cm, and no gap is given where it ends well below the cells' lowest transitions. The index is at 633 nm, from ε∞ in a finite field, with that spectrum's dispersion.", "check_against_measurements": {"summary": "Against measurements on dense films and bulk glasses of oxides and oxynitrides, this method's mean error, and its root-mean-square error in a change, were: density 1% low and 5% (45 cases); Young's modulus 18% low and 21% (29 cases); index 1% high and 3% (34 cases); dielectric constant κ 3% low and 37% (76 cases); Tauc gap 13% low and 23% (31 cases, and 1 with no value). Over amorphous materials of all sorts, they were 1% high and 2% for 50 bond lengths, and 1% high and 13% for 53 coordination numbers. No formation energy or thermal conductivity was compared.", "properties": {"density": {"bar": "met", "least_change_taken_as_resolved": "12%"}, "Young's modulus": {"bar": "missed, with an error in a change of 21% (23% among films), against a bar of 11% and 64% for predicting no change", "least_change_taken_as_resolved": "26%"}, "refractive index": {"bar": "missed, with an error in a change of 4.1% among films, against a bar of 3.5% and 19% for predicting no change", "least_change_taken_as_resolved": "7%"}, "dielectric constant κ": {"bar": "missed, with an error in a change of 37% (45% among films), against a bar of 15% and 90% for predicting no change", "least_change_taken_as_resolved": "57%"}, "Tauc gap": {"bar": "missed, with an error in a change of 23%, against a bar of 9% and 39% for predicting no change", "least_change_taken_as_resolved": "26%"}, "mean bond length": {"bar": "missed, with an error in a change of 2.7% among films, against a bar of 2% and 22% for predicting no change", "least_change_taken_as_resolved": "4%"}, "mean coordination number": {"bar": "missed, with an error in a change of 13% (15% among films), against a bar of 10% and 69% for predicting no change", "least_change_taken_as_resolved": "17%"}}}, "atoms_in_the_cell": {"La": 10, "O": 68, "P": 6, "Si": 19}, "density_g_per_cm3": 3.611, "youngs_modulus_gpa": 53.165, "mean_coordination": 4.686, "mean_bond_length_angstrom": 1.951, "formation_energy_ev_per_atom": -3.12, "bulk_modulus_gpa": 42.725, "shear_modulus_gpa": 20.565, "failures": [], "structure_from_the_learned_potential": {"cubic_cell_side_angstrom": 11.362, "positions_angstrom": {"La": [[3.499, 7.673, 10.418], [8.084, 3.251, 3.372], [8.834, 0.028, 9.412], [4.772, 0.536, 9.434], [2.744, 3.749, 10.68], [3.845, 7.94, 5.277], [10.94, 1.358, 1.096], [8.796, 9.735, 2.134], [0.054, 6.292, 9.563], [6.727, 3.723, 10.597]], "O": [[4.725, 1.603, 3.27], [0.102, 0.012, 10.313], [10.763, 5.57, 0.384], [9.73, 2.264, 10.256], [6.38, 8.109, 4.312], [8.957, 0.803, 7.25], [7.089, 5.511, 8.292], [0.888, 3.583, 1.052], [3.56, 10.962, 2.066], [6.018, 3.736, 4.128], [0.55, 3.897, 9.786], [1.491, 9.726, 1.413], [2.927, 8.754, 3.466], [6.917, 1.124, 10.572], [2.281, 1.197, 9.84], [6.639, 10.411, 8.64], [6.579, 5.199, 0.859], [3.146, 5.66, 0.732], [7.97, 10.162, 4.269], [9.463, 7.002, 8.565], [1.326, 10.885, 8.131], [2.526, 5.747, 9.168], [8.702, 0.572, 1.141], [7.97, 3.861, 6.454], [5.104, 5.988, 9.867], [10.436, 8.08, 6.595], [5.724, 7.869, 8.045], [3.723, 3.039, 5.24], [9.832, 3.58, 1.629], [0.916, 5.51, 7.348], [5.385, 4.094, 6.992], [0.207, 1.682, 8.455], [1.266, 7.706, 11.34], [11.335, 5.165, 2.791], [2.423, 6.117, 3.309], [10.551, 8.976, 0.589], [7.424, 5.996, 3.172], [0.216, 1.766, 3.208], [2.875, 3.868, 7.616], [6.137, 0.063, 1.608], [6.931, 7.81, 1.365], [9.984, 9.475, 8.624], [10.657, 10.823, 2.733], [10.767, 0.261, 5.324], [0.404, 7.708, 2.334], [3.427, 9.85, 9.025], [5.252, 8.956, 11.034], [3.782, 3.971, 2.71], [4.73, 2.771, 10.372], [8.479, 1.484, 4.602], [5.921, 9.677, 6.203], [4.401, 1.691, 7.521], [6.783, 6.095, 5.773], [3.289, 6.207, 6.753], [7.012, 2.559, 1.354], [4.899, 6.434, 2.559], [10.251, 2.764, 5.924], [7.866, 9.747, 11.271], [0.33, 6.884, 4.712], [8.078, 8.616, 7.206], [7.281, 7.472, 10.1], [5.299, 10.45, 3.904], [8.988, 7.339, 4.614], [2.644, 9.351, 6.667], [9.907, 3.957, 8.258], [9.929, 5.422, 6.013], [1.507, 8.355, 8.706], [1.586, 10.945, 3.882]], "P": [[2.23, 9.541, 8.109], [0.547, 8.543, 1.014], [9.49, 8.319, 7.834], [11.048, 4.472, 1.381], [2.381, 5.38, 7.644], [1.008, 0.598, 9.255]], "Si": [[0.847, 6.449, 3.255], [0.11, 0.314, 3.867], [4.942, 0.134, 2.707], [9.526, 1.232, 5.808], [6.794, 8.577, 11.224], [4.592, 3.109, 3.855], [10.754, 2.947, 9.234], [10.29, 6.888, 5.497], [6.415, 6.347, 1.909], [4.12, 3.075, 6.812], [7.431, 6.881, 4.525], [6.284, 6.702, 9.086], [9.589, 3.992, 6.68], [6.585, 9.215, 7.62], [6.534, 9.745, 4.677], [7.192, 1.057, 0.816], [2.39, 10.083, 2.786], [6.764, 4.856, 6.822], [3.567, 5.514, 2.262]]}}, "structure_relaxed_by_dft": {"cubic_cell_side_angstrom": 11.37, "positions_angstrom": {"La": [[3.507, 7.675, 10.424], [8.083, 3.24, 3.407], [8.841, 0.025, 9.436], [4.777, 0.537, 9.428], [2.74, 3.756, 10.673], [3.836, 7.956, 5.28], [10.941, 1.366, 1.102], [8.817, 9.73, 2.131], [0.05, 6.313, 9.584], [6.722, 3.722, 10.618]], "O": [[4.74, 1.611, 3.278], [0.089, 0.031, 10.323], [10.753, 5.574, 0.384], [9.729, 2.279, 10.253], [6.377, 8.106, 4.319], [8.98, 0.827, 7.277], [7.104, 5.503, 8.306], [0.864, 3.581, 1.031], [3.561, 10.989, 2.07], [6.021, 3.757, 4.145], [0.546, 3.912, 9.781], [1.501, 9.731, 1.405], [2.945, 8.752, 3.443], [6.921, 1.128, 10.587], [2.273, 1.201, 9.863], [6.646, 10.414, 8.645], [6.59, 5.216, 0.851], [3.15, 5.659, 0.723], [7.98, 10.146, 4.266], [9.472, 7.007, 8.559], [1.334, 10.898, 8.156], [2.517, 5.764, 9.164], [8.715, 0.571, 1.136], [7.973, 3.852, 6.453], [5.107, 5.977, 9.874], [10.44, 8.09, 6.599], [5.731, 7.867, 8.058], [3.722, 3.057, 5.242], [9.83, 3.589, 1.647], [0.909, 5.524, 7.347], [5.388, 4.097, 7.006], [0.217, 1.689, 8.459], [1.281, 7.704, 11.354], [11.355, 5.17, 2.779], [2.432, 6.12, 3.303], [10.572, 8.973, 0.586], [7.428, 5.993, 3.185], [0.225, 1.762, 3.214], [2.87, 3.888, 7.62], [6.145, 0.065, 1.615], [6.946, 7.82, 1.379], [9.973, 9.483, 8.623], [10.667, 10.829, 2.737], [10.776, 0.257, 5.334], [0.42, 7.718, 2.334], [3.435, 9.859, 9.023], [5.257, 8.947, 11.045], [3.798, 3.974, 2.7], [4.723, 2.757, 10.384], [8.468, 1.462, 4.618], [5.928, 9.674, 6.204], [4.384, 1.7, 7.534], [6.8, 6.1, 5.79], [3.285, 6.222, 6.754], [7.023, 2.563, 1.372], [4.908, 6.437, 2.555], [10.252, 2.765, 5.893], [7.871, 9.758, 11.278], [0.331, 6.895, 4.709], [8.081, 8.61, 7.204], [7.286, 7.467, 10.116], [5.305, 10.458, 3.908], [8.993, 7.347, 4.617], [2.634, 9.356, 6.678], [9.917, 3.952, 8.239], [9.929, 5.424, 5.998], [1.499, 8.374, 8.722], [1.587, 10.935, 3.884]], "P": [[2.228, 9.55, 8.119], [0.559, 8.544, 1.014], [9.493, 8.324, 7.832], [11.042, 4.478, 1.38], [2.374, 5.396, 7.642], [1.005, 0.604, 9.268]], "Si": [[0.855, 6.454, 3.255], [0.115, 0.306, 3.877], [4.95, 0.138, 2.717], [9.534, 1.223, 5.817], [6.804, 8.577, 11.24], [4.596, 3.118, 3.86], [10.762, 2.955, 9.227], [10.302, 6.896, 5.498], [6.429, 6.353, 1.917], [4.113, 3.089, 6.817], [7.436, 6.885, 4.537], [6.292, 6.695, 9.098], [9.596, 3.991, 6.661], [6.59, 9.212, 7.622], [6.538, 9.744, 4.675], [7.2, 1.059, 0.828], [2.397, 10.089, 2.782], [6.769, 4.852, 6.832], [3.575, 5.518, 2.258]]}}, "run_times": ["melt and quench on the learned potential PET-MAD-S 1.6 (with VASP's single points, to correct its pressure), 6 runs (100 to 103 atoms): 8,355 to 10,329 s each on 4 vCPUs (AMD EPYC).", "r²SCAN+rVV10 relaxation in VASP, 6 runs (100 to 103 atoms): 371 to 2,087 s each on 16 vCPUs (AMD EPYC, Intel Xeon).", "r²SCAN response to a field in VASP, 4 runs (100 to 103 atoms): 1,407 to 3,422 s each on 16 vCPUs (AMD EPYC, Intel Xeon).", "r²SCAN response to a field in VASP (again, by damped steps, as the Born charges had missed their sum rule), 2 runs (100 to 103 atoms): 2,242 to 2,779 s each on 16 vCPUs (AMD EPYC).", "r²SCAN+rVV10 force constants in VASP, 4 runs (100 to 103 atoms): 623 to 919 s each on 16 vCPUs (AMD EPYC).", "r²SCAN+rVV10 elastic constants in VASP, with no result: 1,424 s on 16 vCPUs (AMD EPYC).", "HSE06 levels in VASP, 4 runs (100 to 103 atoms): 280 to 400 s each on 16 vCPUs (AMD EPYC, Intel Xeon).", "r²SCAN optical spectrum in VASP, 4 runs (100 to 103 atoms): 727 to 983 s each on 16 vCPUs (AMD EPYC, Intel Xeon).", "r²SCAN+rVV10 elastic constants in VASP, 5 runs (101 to 103 atoms): 1,100 to 1,972 s each on 16 vCPUs (AMD EPYC, Intel Xeon)."]}